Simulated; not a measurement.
{"material": "amorphous NdTaO₄ on GaN", "family": "amorphous insulators on GaN and silicon carbide", "design": {"channel": "GaN", "host": "Ta", "guest": "Nd", "share": 0.5, "nitrogen": 0}, "what": "one periodic stack of amorphous NdTaO₄ and GaN(0001), with two interfaces", "formula": "Ga120Nd17Ta17H18N120O77", "method": "Quenched from the melt with the learned potential PET-MAD, and partly relaxed in r²SCAN (our DFT code) with the channel's inner planes held. The barriers use this stack's line-up, HSE06 edges for the channel, and dielectric-dependent PBE0 edges for the vibrating glass. The channel is two mirrored halves, whose backs are capped with hydrogen and face each other across a gap.", "check_against_measurements": {"summary": "Barriers for holes were compared with 18 photoemission values from three groups, mostly of simple oxides on GaN. A change of insulator within one group's values was 0.63 eV off, against 1.03 eV for predicting no change, but among the metal oxides alone it was hardly better than predicting no change. Barriers for electrons failed the same check (1.6 eV off, no better than no change), and oxynitrides, the interface's own dipole and the other properties are unchecked.", "properties": {"barrier for holes": {"bar": "missed, with an error in a change of 0.63 eV, where 0.5 was allowed and predicting no change gives 1.03", "least_change_taken_as_resolved": "0.65 eV"}}, "failed": {"barrier for electrons": "an error in a change of 1.63 eV, against a bar of 0.50 and 1.60 for predicting no change"}}, "known_limit": "Against 12 measured cases on GaN and SiC, ten of this method's conduction edges were within about 0.8 eV, as often high as low. MgO's was about 3 eV too low, and that of an oxide of Al and Ti 1.5 eV too high. So a change in the barrier for electrons between insulators was no better than predicting none. Where our DFT code holds a lanthanide's 4f shell in the core, it uses pslibrary's PAW files with an added f projector. That projector was set by agreement with VASP, so a repeat in VASP isn't wholly independent.", "caveats": ["The learned potential treated Nd as La. DFT has Nd with its 4f shell in the core, so the edges leave out any 4f levels.", "By our own rule, a cell is partly crystallised if its cations' strongest Bragg peak is over half a perfect crystal's. Glassy ones have 0.15 to 0.4 of it, and some lie between.", "The hybrid's gaps of these glasses can miss those of real films by about 2 eV either way. Silica's is 9.9 eV against a measured 8.9 (Afanas'ev and Stesmans, 2000), and MgO's barriers on GaN are 2.3 eV for holes and 0.1 for electrons, against a measured 1.2 and 2.8 (Supardan and colleagues, 2019)."], "against_photoemission": "This very pair wasn't compared. In the check's Ta₂O₅ on GaN, the insulator's conduction edge over the channel's valence edge is 0.78 eV above one group's measured value, and the barrier for holes is 0.44 eV above one group's measured value. This design may miss by another amount.", "quench_ps": 13.8, "partly_crystallised": false, "strongest_bragg_peak_of_the_cations": 0.268, "barriers_ev": {"electrons": 1.545, "holes": 1.214}, "r2scan_gap_at_one_k_point_ev": 1.63, "largest_force_left_ev_angstrom": 0.671, "structure_from_learned_potential": {"lattice_angstrom": [[9.567, 5.524, 0.0], [-9.567, 5.524, 0.0], [0.0, 0.0, 46.502]], "sites_fractional": [["Ga", 0.0015, 0.4969, 0.6025], ["Ga", 0.1652, 0.831, 0.6074], ["Ga", 0.999, 0.9957, 0.6025], ["Ga", 0.1687, 0.3312, 0.6011], ["Ga", 0.3318, 0.6628, 0.6043], ["Ga", 0.3342, 0.162, 0.6034], ["Ga", 0.4973, 0.4917, 0.6045], ["Ga", 0.6654, 0.8305, 0.5959], ["Ga", 0.5008, 0.997, 0.6017], ["Ga", 0.667, 0.3282, 0.6016], ["Ga", 0.8368, 0.6625, 0.6026], ["Ga", 0.8343, 0.1658, 0.6014], ["N", 0.1659, 0.6663, 0.5903], ["N", 0.332, 0.9943, 0.5904], ["N", 0.168, 0.1627, 0.5893], ["N", 0.3368, 0.499, 0.5896], ["N", 0.4984, 0.829, 0.5886], ["N", 0.5001, 0.3289, 0.5891], ["N", 0.6659, 0.6618, 0.5909], ["N", 0.8325, 0.9979, 0.5887], ["N", 0.6673, 0.1633, 0.5882], ["N", 0.8334, 0.4946, 0.5886], ["N", 0.0006, 0.8294, 0.5896], ["N", 0.001, 0.331, 0.5884], ["Ga", 0.1664, 0.6675, 0.5483], ["Ga", 0.332, 0.9986, 0.5481], ["Ga", 0.1675, 0.1663, 0.5474], ["Ga", 0.3342, 0.5005, 0.5477], ["Ga", 0.4979, 0.8326, 0.5465], ["Ga", 0.4997, 0.3323, 0.5474], ["Ga", 0.6665, 0.6639, 0.5471], ["Ga", 0.8349, 0.0014, 0.5463], ["Ga", 0.6667, 0.1666, 0.5468], ["Ga", 0.8337, 0.4989, 0.5471], ["Ga", 0.0012, 0.8326, 0.5478], ["Ga", 0.0003, 0.3339, 0.5469], ["N", 0.0, 0.5, 0.5337], ["N", 0.1667, 0.8333, 0.5337], ["N", 0.0, 0.0, 0.5337], ["N", 0.1667, 0.3333, 0.5337], ["N", 0.3333, 0.6667, 0.5337], ["N", 0.3333, 0.1667, 0.5337], ["N", 0.5, 0.5, 0.5337], ["N", 0.6667, 0.8333, 0.5337], ["N", 0.5, 0.0, 0.5337], ["N", 0.6667, 0.3333, 0.5337], ["N", 0.8333, 0.6667, 0.5337], ["N", 0.8333, 0.1667, 0.5337], ["Ga", 0.0, 0.5, 0.4917], ["Ga", 0.1667, 0.8333, 0.4917], ["Ga", 0.0, 0.0, 0.4917], ["Ga", 0.1667, 0.3333, 0.4917], ["Ga", 0.3333, 0.6667, 0.4917], ["Ga", 0.3333, 0.1667, 0.4917], ["Ga", 0.5, 0.5, 0.4917], ["Ga", 0.6667, 0.8333, 0.4917], ["Ga", 0.5, 0.0, 0.4917], ["Ga", 0.6667, 0.3333, 0.4917], ["Ga", 0.8333, 0.6667, 0.4917], ["Ga", 0.8333, 0.1667, 0.4917], ["N", 0.1667, 0.6667, 0.4779], ["N", 0.3333, 1.0, 0.4779], ["N", 0.1667, 0.1667, 0.4779], ["N", 0.3333, 0.5, 0.4779], ["N", 0.5, 0.8333, 0.4779], ["N", 0.5, 0.3333, 0.4779], ["N", 0.6667, 0.6667, 0.4779], ["N", 0.8333, 1.0, 0.4779], ["N", 0.6667, 0.1667, 0.4779], ["N", 0.8333, 0.5, 0.4779], ["N", 0.0, 0.8333, 0.4779], ["N", 1.0, 0.3333, 0.4779], ["Ga", 0.1667, 0.6667, 0.4358], ["Ga", 0.3333, 1.0, 0.4358], ["Ga", 0.1667, 0.1667, 0.4358], ["Ga", 0.3333, 0.5, 0.4358], ["Ga", 0.5, 0.8333, 0.4358], ["Ga", 0.5, 0.3333, 0.4358], ["Ga", 0.6667, 0.6667, 0.4358], ["Ga", 0.8333, 1.0, 0.4358], ["Ga", 0.6667, 0.1667, 0.4358], ["Ga", 0.8333, 0.5, 0.4358], ["Ga", 0.0, 0.8333, 0.4358], ["Ga", 1.0, 0.3333, 0.4358], ["N", 0.0, 0.5, 0.422], ["N", 0.1667, 0.8333, 0.422], ["N", 0.0, 0.0, 0.422], ["N", 0.1667, 0.3333, 0.422], ["N", 0.3333, 0.6667, 0.422], ["N", 0.3333, 0.1667, 0.422], ["N", 0.5, 0.5, 0.422], ["N", 0.6667, 0.8333, 0.422], ["N", 0.5, 0.0, 0.422], ["N", 0.6667, 0.3333, 0.422], ["N", 0.8333, 0.6667, 0.422], ["N", 0.8333, 0.1667, 0.422], ["Ga", 0.0, 0.5, 0.38], ["Ga", 0.1667, 0.8333, 0.38], ["Ga", 0.0, 0.0, 0.38], ["Ga", 0.1667, 0.3333, 0.38], ["Ga", 0.3333, 0.6667, 0.38], ["Ga", 0.3333, 0.1667, 0.38], ["Ga", 0.5, 0.5, 0.38], ["Ga", 0.6667, 0.8333, 0.38], ["Ga", 0.5, 0.0, 0.38], ["Ga", 0.6667, 0.3333, 0.38], ["Ga", 0.8333, 0.6667, 0.38], ["Ga", 0.8333, 0.1667, 0.38], ["N", 0.1667, 0.6667, 0.3662], ["N", 0.3333, 1.0, 0.3662], ["N", 0.1667, 0.1667, 0.3662], ["N", 0.3333, 0.5, 0.3662], ["N", 0.5, 0.8333, 0.3662], ["N", 0.5, 0.3333, 0.3662], ["N", 0.6667, 0.6667, 0.3662], ["N", 0.8333, 1.0, 0.3662], ["N", 0.6667, 0.1667, 0.3662], ["N", 0.8333, 0.5, 0.3662], ["N", 0.0, 0.8333, 0.3662], ["N", 1.0, 0.3333, 0.3662], ["H", 0.3333, 1.0, 0.3443], ["H", 0.1667, 0.1667, 0.3443], ["H", 0.3333, 0.5, 0.3443], ["H", 0.5, 0.8333, 0.3443], ["H", 0.6667, 0.6667, 0.3443], ["H", 0.6667, 0.1667, 0.3443], ["H", 0.8333, 0.5, 0.3443], ["H", 0.0, 0.8333, 0.3443], ["H", 1.0, 0.3333, 0.3443], ["Ga", 0.9977, 0.5017, 0.0013], ["Ga", 0.1654, 0.8366, 0.0032], ["Ga", 0.9992, 0.0021, 0.9977], ["Ga", 0.1645, 0.338, 0.9973], ["Ga", 0.3285, 0.6662, 0.0019], ["Ga", 0.3339, 0.1663, 0.0029], ["Ga", 0.5004, 0.4996, 0.9961], ["Ga", 0.6591, 0.8288, 0.999], ["Ga", 0.4979, 0.9977, 0.0023], ["Ga", 0.6681, 0.336, 0.0028], ["Ga", 0.8315, 0.6725, 0.999], ["Ga", 0.8327, 0.1686, 0.9988], ["N", 0.162, 0.6664, 0.0153], ["N", 0.3332, 0.0006, 0.0157], ["N", 0.1663, 0.1709, 0.0123], ["N", 0.3326, 0.4988, 0.0125], ["N", 0.4959, 0.8317, 0.0146], ["N", 0.5003, 0.3358, 0.0139], ["N", 0.662, 0.6649, 0.0134], ["N", 0.8299, 0.9998, 0.012], ["N", 0.6676, 0.1675, 0.0142], ["N", 0.8331, 0.5043, 0.0137], ["N", 0.998, 0.8378, 0.0138], ["N", 0.9985, 0.3345, 0.0132], ["Ga", 0.1662, 0.6663, 0.0567], ["Ga", 0.3335, 0.0, 0.0571], ["Ga", 0.1656, 0.1672, 0.0551], ["Ga", 0.3337, 0.4989, 0.0549], ["Ga", 0.5001, 0.8328, 0.0562], ["Ga", 0.5002, 0.335, 0.056], ["Ga", 0.6655, 0.6659, 0.0551], ["Ga", 0.8328, 0.9996, 0.0547], ["Ga", 0.6677, 0.1668, 0.0562], ["Ga", 0.8339, 0.5016, 0.056], ["Ga", 0.9988, 0.834, 0.0557], ["Ga", 0.0002, 0.3332, 0.0555], ["N", 0.0, 0.5, 0.0696], ["N", 0.1667, 0.8333, 0.0696], ["N", 0.0, 0.0, 0.0696], ["N", 0.1667, 0.3333, 0.0696], ["N", 0.3333, 0.6667, 0.0696], ["N", 0.3333, 0.1667, 0.0696], ["N", 0.5, 0.5, 0.0696], ["N", 0.6667, 0.8333, 0.0696], ["N", 0.5, 0.0, 0.0696], ["N", 0.6667, 0.3333, 0.0696], ["N", 0.8333, 0.6667, 0.0696], ["N", 0.8333, 0.1667, 0.0696], ["Ga", 0.0, 0.5, 0.1117], ["Ga", 0.1667, 0.8333, 0.1117], ["Ga", 0.0, 0.0, 0.1117], ["Ga", 0.1667, 0.3333, 0.1117], ["Ga", 0.3333, 0.6667, 0.1117], ["Ga", 0.3333, 0.1667, 0.1117], ["Ga", 0.5, 0.5, 0.1117], ["Ga", 0.6667, 0.8333, 0.1117], ["Ga", 0.5, 0.0, 0.1117], ["Ga", 0.6667, 0.3333, 0.1117], ["Ga", 0.8333, 0.6667, 0.1117], ["Ga", 0.8333, 0.1667, 0.1117], ["N", 0.1667, 0.6667, 0.1255], ["N", 0.3333, 1.0, 0.1255], ["N", 0.1667, 0.1667, 0.1255], ["N", 0.3333, 0.5, 0.1255], ["N", 0.5, 0.8333, 0.1255], ["N", 0.5, 0.3333, 0.1255], ["N", 0.6667, 0.6667, 0.1255], ["N", 0.8333, 1.0, 0.1255], ["N", 0.6667, 0.1667, 0.1255], ["N", 0.8333, 0.5, 0.1255], ["N", 0.0, 0.8333, 0.1255], ["N", 1.0, 0.3333, 0.1255], ["Ga", 0.1667, 0.6667, 0.1676], ["Ga", 0.3333, 1.0, 0.1676], ["Ga", 0.1667, 0.1667, 0.1676], ["Ga", 0.3333, 0.5, 0.1676], ["Ga", 0.5, 0.8333, 0.1676], ["Ga", 0.5, 0.3333, 0.1676], ["Ga", 0.6667, 0.6667, 0.1676], ["Ga", 0.8333, 1.0, 0.1676], ["Ga", 0.6667, 0.1667, 0.1676], ["Ga", 0.8333, 0.5, 0.1676], ["Ga", 0.0, 0.8333, 0.1676], ["Ga", 1.0, 0.3333, 0.1676], ["N", 0.0, 0.5, 0.1813], ["N", 0.1667, 0.8333, 0.1813], ["N", 0.0, 0.0, 0.1813], ["N", 0.1667, 0.3333, 0.1813], ["N", 0.3333, 0.6667, 0.1813], ["N", 0.3333, 0.1667, 0.1813], ["N", 0.5, 0.5, 0.1813], ["N", 0.6667, 0.8333, 0.1813], ["N", 0.5, 0.0, 0.1813], ["N", 0.6667, 0.3333, 0.1813], ["N", 0.8333, 0.6667, 0.1813], ["N", 0.8333, 0.1667, 0.1813], ["Ga", 0.0, 0.5, 0.2234], ["Ga", 0.1667, 0.8333, 0.2234], ["Ga", 0.0, 0.0, 0.2234], ["Ga", 0.1667, 0.3333, 0.2234], ["Ga", 0.3333, 0.6667, 0.2234], ["Ga", 0.3333, 0.1667, 0.2234], ["Ga", 0.5, 0.5, 0.2234], ["Ga", 0.6667, 0.8333, 0.2234], ["Ga", 0.5, 0.0, 0.2234], ["Ga", 0.6667, 0.3333, 0.2234], ["Ga", 0.8333, 0.6667, 0.2234], ["Ga", 0.8333, 0.1667, 0.2234], ["N", 0.1667, 0.6667, 0.2372], ["N", 0.3333, 1.0, 0.2372], ["N", 0.1667, 0.1667, 0.2372], ["N", 0.3333, 0.5, 0.2372], ["N", 0.5, 0.8333, 0.2372], ["N", 0.5, 0.3333, 0.2372], ["N", 0.6667, 0.6667, 0.2372], ["N", 0.8333, 1.0, 0.2372], ["N", 0.6667, 0.1667, 0.2372], ["N", 0.8333, 0.5, 0.2372], ["N", 0.0, 0.8333, 0.2372], ["N", 1.0, 0.3333, 0.2372], ["H", 0.3333, 1.0, 0.2591], ["H", 0.1667, 0.1667, 0.2591], ["H", 0.3333, 0.5, 0.2591], ["H", 0.5, 0.8333, 0.2591], ["H", 0.6667, 0.6667, 0.2591], ["H", 0.6667, 0.1667, 0.2591], ["H", 0.8333, 0.5, 0.2591], ["H", 0.0, 0.8333, 0.2591], ["H", 1.0, 0.3333, 0.2591], ["O", 0.336, 0.6771, 0.6424], ["O", 0.8482, 0.193, 0.9581], ["Nd", 0.4692, 0.154, 0.7382], ["O", 0.1634, 0.2376, 0.8066], ["Nd", 0.782, 0.6144, 0.7272], ["O", 0.1021, 0.3216, 0.7538], ["Ta", 0.3907, 0.9496, 0.8914], ["O", 0.4579, 0.251, 0.9128], ["Ta", 0.0269, 0.828, 0.8843], ["Nd", 0.1955, 0.1789, 0.9306], ["Nd", 0.8163, 0.5945, 0.8406], ["Ta", 0.6701, 0.1233, 0.6674], ["O", 0.3207, 0.7918, 0.9149], ["O", 0.7591, 0.7857, 0.761], ["O", 0.0055, 0.2183, 0.908], ["O", 0.6673, 0.3116, 0.6422], ["O", 0.5216, 0.2669, 0.7844], ["Nd", 0.8994, 0.3035, 0.7335], ["O", 0.656, 0.6603, 0.8269], ["O", 0.6353, 0.7902, 0.9015], ["O", 0.7924, 0.0522, 0.8661], ["O", 0.422, 0.87, 0.86], ["O", 0.6454, 0.7051, 0.709], ["O", 0.8246, 0.6755, 0.9603], ["Ta", 0.3328, 0.2273, 0.7984], ["O", 0.0303, 0.1772, 0.6902], ["O", 0.4426, 0.9655, 0.7702], ["O", 0.8328, 0.6878, 0.8851], ["O", 0.84, 0.1754, 0.6414], ["O", 0.7007, 0.9977, 0.69], ["O", 0.0608, 0.3858, 0.8517], ["O", 0.7056, 0.183, 0.7691], ["O", 0.544, 0.1639, 0.6878], ["O", 0.0015, 0.9764, 0.8974], ["Nd", 0.4495, 0.6366, 0.9304], ["O", 0.5549, 0.7914, 0.7957], ["O", 0.462, 0.1266, 0.8606], ["Nd", 0.1273, 0.4515, 0.7984], ["O", 0.115, 0.4469, 0.6942], ["O", 0.588, 0.8866, 0.7441], ["O", 0.4626, 0.5192, 0.769], ["O", 0.2502, 0.6298, 0.8284], ["O", 0.7379, 0.5534, 0.7847], ["O", 0.2499, 0.6885, 0.7716], ["Ta", 0.3794, 0.7989, 0.7435], ["O", 0.8376, 0.6219, 0.6408], ["Ta", 0.73, 0.3728, 0.7835], ["Ta", 0.7425, 0.8923, 0.7188], ["O", 0.8426, 0.0678, 0.7438], ["O", 0.1436, 0.3412, 0.9569], ["Ta", 0.6695, 0.0054, 0.7849], ["O", 0.3546, 0.656, 0.7176], ["O", 0.8413, 0.0418, 0.8005], ["O", 0.9189, 0.9, 0.7142], ["O", 0.2609, 0.2478, 0.8795], ["O", 0.1745, 0.8292, 0.9639], ["O", 0.9829, 0.9866, 0.6408], ["Nd", 0.8064, 0.9639, 0.9303], ["O", 0.3627, 0.6033, 0.8773], ["O", 0.3779, 0.2829, 0.6983], ["Ta", 0.4941, 0.3121, 0.6666], ["O", 0.5034, 0.0172, 0.9628], ["O", 0.5965, 0.0251, 0.8189], ["Nd", 0.2179, 0.6946, 0.6767], ["O", 0.9905, 0.4792, 0.6429], ["Ta", 0.9817, 0.3381, 0.9327], ["Nd", 0.0179, 0.0699, 0.7679], ["Ta", 0.4458, 0.282, 0.8703], ["Nd", 0.6028, 0.8093, 0.8562], ["Ta", 0.019, 0.3031, 0.6668], ["O", 0.637, 0.4196, 0.8729], ["O", 0.3483, 0.1637, 0.6436], ["Nd", 0.1118, 0.0046, 0.6744], ["O", 0.5602, 0.0813, 0.9095], ["O", 0.6318, 0.8194, 0.9601], ["Nd", 0.0307, 0.1402, 0.8583], ["O", 0.6726, 0.457, 0.6863], ["O", 0.2565, 0.0428, 0.8061], ["O", 0.4921, 0.4872, 0.9567], ["O", 0.0018, 0.5093, 0.9596], ["O", 0.0294, 0.706, 0.9167], ["O", 0.1616, 0.8434, 0.6467], ["O", 0.0076, 0.8538, 0.8451], ["Ta", 0.156, 0.6844, 0.9416], ["O", 0.0966, 0.6823, 0.8647], ["O", 0.7675, 0.3662, 0.8236], ["Ta", 0.6177, 0.6633, 0.7871], ["Ta", 0.1815, 0.5659, 0.8684], ["O", 0.7054, 0.3775, 0.7401], ["Nd", 0.328, 0.8676, 0.8136], ["Ta", 0.5154, 0.1714, 0.9444], ["O", 0.9523, 0.6069, 0.6952], ["Ta", 0.8404, 0.492, 0.6654], ["O", 0.8345, 0.3061, 0.6839], ["O", 0.4289, 0.3387, 0.8316], ["O", 0.5466, 0.0069, 0.64], ["O", 0.154, 0.3296, 0.6402], ["O", 0.3174, 0.8861, 0.7176], ["O", 0.1315, 0.5173, 0.9114], ["Nd", 0.3, 0.4225, 0.7253], ["O", 0.2961, 0.658, 0.9627], ["O", 0.2328, 0.9675, 0.8932], ["O", 0.8431, 0.3501, 0.9091], ["O", 0.4965, 0.4507, 0.6431], ["Nd", 0.7718, 0.5328, 0.9261], ["O", 0.2862, 0.2046, 0.757], ["O", 0.3531, 0.1521, 0.9628], ["Nd", 0.7295, 0.2173, 0.8662], ["O", 0.0081, 0.0216, 0.9584], ["O", 0.6632, 0.3258, 0.9614], ["O", 0.9288, 0.4426, 0.7747]]}, "structure_after_r2scan": {"lattice_angstrom": [[9.567, 5.524, 0.0], [-9.567, 5.524, 0.0], [0.0, 0.0, 46.502]], "sites_fractional": [["Ga", 0.003, 0.4994, 0.6035], ["Ga", 0.1663, 0.8335, 0.6084], ["Ga", 0.0, 0.9979, 0.6038], ["Ga", 0.1693, 0.3339, 0.6018], ["Ga", 0.333, 0.6652, 0.6057], ["Ga", 0.3345, 0.1644, 0.6051], ["Ga", 0.4984, 0.4943, 0.6049], ["Ga", 0.6666, 0.8325, 0.597], ["Ga", 0.5018, 0.9989, 0.6023], ["Ga", 0.6682, 0.3305, 0.6025], ["Ga", 0.838, 0.6649, 0.6031], ["Ga", 0.836, 0.1682, 0.6023], ["N", 0.1671, 0.6687, 0.5909], ["N", 0.3331, 0.9976, 0.5911], ["N", 0.1692, 0.1653, 0.5901], ["N", 0.3377, 0.5013, 0.59], ["N", 0.4995, 0.8312, 0.5891], ["N", 0.5007, 0.3301, 0.5898], ["N", 0.6671, 0.6637, 0.5911], ["N", 0.8337, 0.0001, 0.5892], ["N", 0.669, 0.1658, 0.5887], ["N", 0.8345, 0.4967, 0.5891], ["N", 0.0019, 0.8322, 0.5901], ["N", 0.0017, 0.3335, 0.5887], ["Ga", 0.1666, 0.6679, 0.5488], ["Ga", 0.3319, 0.9992, 0.5486], ["Ga", 0.1677, 0.1666, 0.5479], ["Ga", 0.3343, 0.5009, 0.548], ["Ga", 0.4979, 0.8327, 0.547], ["Ga", 0.4996, 0.3322, 0.5479], ["Ga", 0.6666, 0.6642, 0.5474], ["Ga", 0.8351, 0.0017, 0.5468], ["Ga", 0.667, 0.1669, 0.5472], ["Ga", 0.8338, 0.4991, 0.5475], ["Ga", 0.0015, 0.8332, 0.5483], ["Ga", 0.0004, 0.3342, 0.5472], ["N", 0.0, 0.5, 0.5337], ["N", 0.1667, 0.8333, 0.5337], ["N", 0.0, 0.0, 0.5337], ["N", 0.1667, 0.3333, 0.5337], ["N", 0.3333, 0.6667, 0.5337], ["N", 0.3333, 0.1667, 0.5337], ["N", 0.5, 0.5, 0.5337], ["N", 0.6667, 0.8333, 0.5337], ["N", 0.5, 0.0, 0.5337], ["N", 0.6667, 0.3333, 0.5337], ["N", 0.8333, 0.6667, 0.5337], ["N", 0.8333, 0.1667, 0.5337], ["Ga", 0.0, 0.5, 0.4917], ["Ga", 0.1667, 0.8333, 0.4917], ["Ga", 0.0, 0.0, 0.4917], ["Ga", 0.1667, 0.3333, 0.4917], ["Ga", 0.3333, 0.6667, 0.4917], ["Ga", 0.3333, 0.1667, 0.4917], ["Ga", 0.5, 0.5, 0.4917], ["Ga", 0.6667, 0.8333, 0.4917], ["Ga", 0.5, 0.0, 0.4917], ["Ga", 0.6667, 0.3333, 0.4917], ["Ga", 0.8333, 0.6667, 0.4917], ["Ga", 0.8333, 0.1667, 0.4917], ["N", 0.1667, 0.6667, 0.4779], ["N", 0.3333, 1.0, 0.4779], ["N", 0.1667, 0.1667, 0.4779], ["N", 0.3333, 0.5, 0.4779], ["N", 0.5, 0.8333, 0.4779], ["N", 0.5, 0.3333, 0.4779], ["N", 0.6667, 0.6667, 0.4779], ["N", 0.8333, 1.0, 0.4779], ["N", 0.6667, 0.1667, 0.4779], ["N", 0.8333, 0.5, 0.4779], ["N", 0.0, 0.8333, 0.4779], ["N", 1.0, 0.3333, 0.4779], ["Ga", 0.1667, 0.6667, 0.4358], ["Ga", 0.3333, 1.0, 0.4358], ["Ga", 0.1667, 0.1667, 0.4358], ["Ga", 0.3333, 0.5, 0.4358], ["Ga", 0.5, 0.8333, 0.4358], ["Ga", 0.5, 0.3333, 0.4358], ["Ga", 0.6667, 0.6667, 0.4358], ["Ga", 0.8333, 1.0, 0.4358], ["Ga", 0.6667, 0.1667, 0.4358], ["Ga", 0.8333, 0.5, 0.4358], ["Ga", 0.0, 0.8333, 0.4358], ["Ga", 1.0, 0.3333, 0.4358], ["N", 0.0, 0.5, 0.422], ["N", 0.1667, 0.8333, 0.422], ["N", 0.0, 0.0, 0.422], ["N", 0.1667, 0.3333, 0.422], ["N", 0.3333, 0.6667, 0.422], ["N", 0.3333, 0.1667, 0.422], ["N", 0.5, 0.5, 0.422], ["N", 0.6667, 0.8333, 0.422], ["N", 0.5, 0.0, 0.422], ["N", 0.6667, 0.3333, 0.422], ["N", 0.8333, 0.6667, 0.422], ["N", 0.8333, 0.1667, 0.422], ["Ga", 0.0, 0.5, 0.38], ["Ga", 0.1667, 0.8333, 0.38], ["Ga", 0.0, 0.0, 0.38], ["Ga", 0.1667, 0.3333, 0.38], ["Ga", 0.3333, 0.6667, 0.38], ["Ga", 0.3333, 0.1667, 0.38], ["Ga", 0.5, 0.5, 0.38], ["Ga", 0.6667, 0.8333, 0.38], ["Ga", 0.5, 0.0, 0.38], ["Ga", 0.6667, 0.3333, 0.38], ["Ga", 0.8333, 0.6667, 0.38], ["Ga", 0.8333, 0.1667, 0.38], ["N", 0.1667, 0.6667, 0.3662], ["N", 0.3333, 1.0, 0.3662], ["N", 0.1667, 0.1667, 0.3662], ["N", 0.3333, 0.5, 0.3662], ["N", 0.5, 0.8333, 0.3662], ["N", 0.5, 0.3333, 0.3662], ["N", 0.6667, 0.6667, 0.3662], ["N", 0.8333, 1.0, 0.3662], ["N", 0.6667, 0.1667, 0.3662], ["N", 0.8333, 0.5, 0.3662], ["N", 0.0, 0.8333, 0.3662], ["N", 1.0, 0.3333, 0.3662], ["H", 0.3333, 1.0, 0.3443], ["H", 0.1667, 0.1667, 0.3443], ["H", 0.3333, 0.5, 0.3443], ["H", 0.5, 0.8333, 0.3443], ["H", 0.6667, 0.6667, 0.3443], ["H", 0.6667, 0.1667, 0.3443], ["H", 0.8333, 0.5, 0.3443], ["H", 0.0, 0.8333, 0.3443], ["H", 1.0, 0.3333, 0.3443], ["Ga", 0.9959, 0.4993, 0.0007], ["Ga", 0.1629, 0.8334, 0.0028], ["Ga", 0.997, 0.9989, 0.9969], ["Ga", 0.1634, 0.3355, 0.9964], ["Ga", 0.3263, 0.6634, 0.0019], ["Ga", 0.3298, 0.1643, 0.0028], ["Ga", 0.4981, 0.4998, 0.9966], ["Ga", 0.6604, 0.8306, 0.999], ["Ga", 0.4959, 0.9973, 0.0021], ["Ga", 0.6642, 0.3331, 0.0013], ["Ga", 0.8287, 0.6685, 0.9985], ["Ga", 0.832, 0.1672, 0.9982], ["N", 0.1599, 0.6637, 0.0152], ["N", 0.3301, 0.9984, 0.0156], ["N", 0.1625, 0.168, 0.0122], ["N", 0.3296, 0.4963, 0.0128], ["N", 0.4945, 0.8308, 0.0142], ["N", 0.4981, 0.3339, 0.0136], ["N", 0.6615, 0.6653, 0.0134], ["N", 0.8306, 0.0002, 0.0121], ["N", 0.6668, 0.1667, 0.0136], ["N", 0.8303, 0.4998, 0.0133], ["N", 0.9958, 0.835, 0.0135], ["N", 0.9978, 0.3332, 0.0127], ["Ga", 0.1658, 0.666, 0.0565], ["Ga", 0.333, 0.9997, 0.0568], ["Ga", 0.1648, 0.167, 0.0549], ["Ga", 0.333, 0.4983, 0.0549], ["Ga", 0.4998, 0.8327, 0.056], ["Ga", 0.5001, 0.3348, 0.0556], ["Ga", 0.6655, 0.6661, 0.055], ["Ga", 0.8331, 0.9999, 0.0546], ["Ga", 0.6677, 0.167, 0.0557], ["Ga", 0.8333, 0.5008, 0.0556], ["Ga", 0.9984, 0.8338, 0.0554], ["Ga", 0.0002, 0.3331, 0.0551], ["N", 0.0, 0.5, 0.0696], ["N", 0.1667, 0.8333, 0.0696], ["N", 0.0, 0.0, 0.0696], ["N", 0.1667, 0.3333, 0.0696], ["N", 0.3333, 0.6667, 0.0696], ["N", 0.3333, 0.1667, 0.0696], ["N", 0.5, 0.5, 0.0696], ["N", 0.6667, 0.8333, 0.0696], ["N", 0.5, 0.0, 0.0696], ["N", 0.6667, 0.3333, 0.0696], ["N", 0.8333, 0.6667, 0.0696], ["N", 0.8333, 0.1667, 0.0696], ["Ga", 0.0, 0.5, 0.1117], ["Ga", 0.1667, 0.8333, 0.1117], ["Ga", 0.0, 0.0, 0.1117], ["Ga", 0.1667, 0.3333, 0.1117], ["Ga", 0.3333, 0.6667, 0.1117], ["Ga", 0.3333, 0.1667, 0.1117], ["Ga", 0.5, 0.5, 0.1117], ["Ga", 0.6667, 0.8333, 0.1117], ["Ga", 0.5, 0.0, 0.1117], ["Ga", 0.6667, 0.3333, 0.1117], ["Ga", 0.8333, 0.6667, 0.1117], ["Ga", 0.8333, 0.1667, 0.1117], ["N", 0.1667, 0.6667, 0.1255], ["N", 0.3333, 1.0, 0.1255], ["N", 0.1667, 0.1667, 0.1255], ["N", 0.3333, 0.5, 0.1255], ["N", 0.5, 0.8333, 0.1255], ["N", 0.5, 0.3333, 0.1255], ["N", 0.6667, 0.6667, 0.1255], ["N", 0.8333, 1.0, 0.1255], ["N", 0.6667, 0.1667, 0.1255], ["N", 0.8333, 0.5, 0.1255], ["N", 0.0, 0.8333, 0.1255], ["N", 1.0, 0.3333, 0.1255], ["Ga", 0.1667, 0.6667, 0.1676], ["Ga", 0.3333, 1.0, 0.1676], ["Ga", 0.1667, 0.1667, 0.1676], ["Ga", 0.3333, 0.5, 0.1676], ["Ga", 0.5, 0.8333, 0.1676], ["Ga", 0.5, 0.3333, 0.1676], ["Ga", 0.6667, 0.6667, 0.1676], ["Ga", 0.8333, 1.0, 0.1676], ["Ga", 0.6667, 0.1667, 0.1676], ["Ga", 0.8333, 0.5, 0.1676], ["Ga", 0.0, 0.8333, 0.1676], ["Ga", 1.0, 0.3333, 0.1676], ["N", 0.0, 0.5, 0.1813], ["N", 0.1667, 0.8333, 0.1813], ["N", 0.0, 0.0, 0.1813], ["N", 0.1667, 0.3333, 0.1813], ["N", 0.3333, 0.6667, 0.1813], ["N", 0.3333, 0.1667, 0.1813], ["N", 0.5, 0.5, 0.1813], ["N", 0.6667, 0.8333, 0.1813], ["N", 0.5, 0.0, 0.1813], ["N", 0.6667, 0.3333, 0.1813], ["N", 0.8333, 0.6667, 0.1813], ["N", 0.8333, 0.1667, 0.1813], ["Ga", 0.0, 0.5, 0.2234], ["Ga", 0.1667, 0.8333, 0.2234], ["Ga", 0.0, 0.0, 0.2234], ["Ga", 0.1667, 0.3333, 0.2234], ["Ga", 0.3333, 0.6667, 0.2234], ["Ga", 0.3333, 0.1667, 0.2234], ["Ga", 0.5, 0.5, 0.2234], ["Ga", 0.6667, 0.8333, 0.2234], ["Ga", 0.5, 0.0, 0.2234], ["Ga", 0.6667, 0.3333, 0.2234], ["Ga", 0.8333, 0.6667, 0.2234], ["Ga", 0.8333, 0.1667, 0.2234], ["N", 0.1667, 0.6667, 0.2372], ["N", 0.3333, 1.0, 0.2372], ["N", 0.1667, 0.1667, 0.2372], ["N", 0.3333, 0.5, 0.2372], ["N", 0.5, 0.8333, 0.2372], ["N", 0.5, 0.3333, 0.2372], ["N", 0.6667, 0.6667, 0.2372], ["N", 0.8333, 1.0, 0.2372], ["N", 0.6667, 0.1667, 0.2372], ["N", 0.8333, 0.5, 0.2372], ["N", 0.0, 0.8333, 0.2372], ["N", 1.0, 0.3333, 0.2372], ["H", 0.3333, 1.0, 0.2591], ["H", 0.1667, 0.1667, 0.2591], ["H", 0.3333, 0.5, 0.2591], ["H", 0.5, 0.8333, 0.2591], ["H", 0.6667, 0.6667, 0.2591], ["H", 0.6667, 0.1667, 0.2591], ["H", 0.8333, 0.5, 0.2591], ["H", 0.0, 0.8333, 0.2591], ["H", 1.0, 0.3333, 0.2591], ["O", 0.3391, 0.6835, 0.6436], ["O", 0.8472, 0.1889, 0.9575], ["Nd", 0.4763, 0.1785, 0.739], ["O", 0.1608, 0.2444, 0.8061], ["Nd", 0.7833, 0.6323, 0.7259], ["O", 0.1049, 0.3423, 0.7537], ["Ta", 0.356, 0.9283, 0.8896], ["O", 0.4274, 0.2497, 0.9133], ["Ta", 0.0125, 0.8108, 0.8831], ["Nd", 0.1832, 0.1672, 0.9284], ["Nd", 0.7605, 0.5753, 0.8428], ["Ta", 0.6707, 0.1337, 0.6677], ["O", 0.3308, 0.7929, 0.917], ["O", 0.7511, 0.7963, 0.7596], ["O", 0.9995, 0.2063, 0.9076], ["O", 0.6708, 0.3192, 0.6434], ["O", 0.5208, 0.2839, 0.7843], ["Nd", 0.9004, 0.3281, 0.7348], ["O", 0.6368, 0.6727, 0.8264], ["O", 0.6459, 0.7966, 0.9017], ["O", 0.7805, 0.062, 0.8658], ["O", 0.4554, 0.9066, 0.8587], ["O", 0.65, 0.72, 0.7069], ["O", 0.8185, 0.6575, 0.9603], ["Ta", 0.3289, 0.2296, 0.799], ["O", 0.0545, 0.1937, 0.6915], ["O", 0.4429, 0.9849, 0.7674], ["O", 0.8194, 0.6745, 0.888], ["O", 0.8439, 0.1847, 0.6424], ["O", 0.7012, 0.0067, 0.6892], ["O", 0.0801, 0.406, 0.8496], ["O", 0.7031, 0.2043, 0.7666], ["O", 0.5473, 0.1755, 0.6894], ["O", 0.9811, 0.9642, 0.8891], ["Nd", 0.4665, 0.6541, 0.9319], ["O", 0.5583, 0.8176, 0.7949], ["O", 0.4203, 0.1156, 0.8606], ["Nd", 0.1383, 0.4713, 0.7982], ["O", 0.1152, 0.4563, 0.695], ["O", 0.5851, 0.8983, 0.7427], ["O", 0.4488, 0.5391, 0.7685], ["O", 0.2719, 0.6496, 0.8286], ["O", 0.7287, 0.5669, 0.786], ["O", 0.2531, 0.7075, 0.7723], ["Ta", 0.3732, 0.8143, 0.7423], ["O", 0.8414, 0.6298, 0.6415], ["Ta", 0.7316, 0.3926, 0.7841], ["Ta", 0.7421, 0.904, 0.7186], ["O", 0.8364, 0.0901, 0.7423], ["O", 0.1384, 0.3288, 0.9561], ["Ta", 0.6766, 0.0268, 0.7818], ["O", 0.3509, 0.6675, 0.7175], ["O", 0.8468, 0.063, 0.7983], ["O", 0.9255, 0.919, 0.7161], ["O", 0.24, 0.2489, 0.8785], ["O", 0.1646, 0.8129, 0.9637], ["O", 0.9837, 0.9951, 0.642], ["Nd", 0.8125, 0.9705, 0.9282], ["O", 0.3803, 0.6119, 0.8785], ["O", 0.3918, 0.3061, 0.7006], ["Ta", 0.4975, 0.3222, 0.6678], ["O", 0.4918, 0.0189, 0.9631], ["O", 0.604, 0.0574, 0.8154], ["Nd", 0.2149, 0.6988, 0.6775], ["O", 0.9943, 0.4877, 0.6441], ["Ta", 0.9781, 0.3328, 0.9312], ["Nd", 0.0259, 0.1049, 0.7642], ["Ta", 0.4222, 0.2779, 0.8712], ["Nd", 0.6076, 0.8237, 0.8575], ["Ta", 0.0226, 0.3081, 0.668], ["O", 0.6211, 0.4, 0.8763], ["O", 0.3455, 0.1701, 0.6457], ["Nd", 0.1163, 0.0087, 0.6751], ["O", 0.5234, 0.0751, 0.908], ["O", 0.6406, 0.8324, 0.9601], ["Nd", 0.0177, 0.1628, 0.8575], ["O", 0.677, 0.4692, 0.6868], ["O", 0.2625, 0.0484, 0.8082], ["O", 0.4861, 0.4956, 0.9576], ["O", 0.9991, 0.5006, 0.9585], ["O", 0.0243, 0.6892, 0.9146], ["O", 0.1621, 0.8476, 0.6479], ["O", 0.9832, 0.7776, 0.8439], ["Ta", 0.1574, 0.6767, 0.9404], ["O", 0.1778, 0.7442, 0.8695], ["O", 0.75, 0.3707, 0.8245], ["Ta", 0.6086, 0.679, 0.7861], ["Ta", 0.2072, 0.582, 0.868], ["O", 0.7158, 0.4052, 0.7406], ["Nd", 0.3491, 0.8861, 0.8127], ["Ta", 0.4945, 0.1646, 0.943], ["O", 0.9546, 0.6165, 0.6964], ["Ta", 0.8443, 0.501, 0.6663], ["O", 0.8385, 0.3142, 0.6854], ["O", 0.4268, 0.346, 0.832], ["O", 0.5454, 0.0171, 0.6407], ["O", 0.1561, 0.3418, 0.6407], ["O", 0.2988, 0.8868, 0.7159], ["O", 0.1309, 0.5124, 0.9096], ["Nd", 0.2963, 0.4375, 0.7241], ["O", 0.2922, 0.6475, 0.9627], ["O", 0.2098, 0.9618, 0.8991], ["O", 0.8364, 0.3347, 0.9079], ["O", 0.4994, 0.4575, 0.6437], ["Nd", 0.7818, 0.5185, 0.9256], ["O", 0.2803, 0.2035, 0.7572], ["O", 0.335, 0.1467, 0.9627], ["Nd", 0.6776, 0.1931, 0.863], ["O", 0.9999, 0.0084, 0.9572], ["O", 0.6474, 0.3186, 0.9597], ["O", 0.9312, 0.4537, 0.7782]]}, "definitions": "The barrier for holes is the channel's valence edge less the insulator's, and that for electrons is the insulator's conduction edge less the channel's. By our own rule, the glass's valence edge passes over one filled level for every 20 anions, which in oxides usually puts it 0.2 to 0.7 eV under the highest, and with nitrogen can put it further. Its conduction edge passes over up to as many empty levels that are spread over fewer than ten atoms.", "run_times": ["r²SCAN and HSE06 on the channel's crystal in our DFT code (4 atoms): 11 s on 16 vCPUs (Intel Xeon).", "melt, quench and vibrations of the glass with PET-MAD, 6 runs (96 atoms): 1,132 to 1,671 s each on 4 vCPUs (AMD EPYC, Intel Xeon).", "r²SCAN relaxation of the glass in our DFT code, 6 runs (96 atoms): 250 to 911 s each on 16 vCPUs (AMD EPYC, Intel Xeon).", "levels of the glass in our DFT code, once with HSE06 and twice with dielectric-dependent PBE0, 6 runs (96 atoms): 304 to 389 s each on 16 vCPUs (Intel Xeon).", "melt and quench of the insulator on the channel with PET-MAD, 10 runs (279 atoms): 977 to 1,792 s each on 16 vCPUs (AMD EPYC).", "r²SCAN relaxation of the stack in our DFT code, 10 runs (369 atoms): 523 to 951 s each on 16 vCPUs (AMD EPYC, Intel Xeon)."]}